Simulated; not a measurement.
{"formula": "CuZn3InS5", "space_group": "P1", "property": "point defect", "of": {"defect": "F on S's site", "site": ["S", "1a", 0.3694, 0.1957, 0.3999]}, "method": {"name": "HSE06 supercell at one k-point, with the atoms held where r²SCAN left them after a search in PBEsol, and corrected for its size", "program": "VASP 6.6.1, with our DFT code for the band gap and the permittivities, and pydefect 0.10.1 for the correction"}, "notes": ["Only the nearest neighbours are listed, so longer bonds may be left out.", "A shallow level's depth isn't the hybrid's own, since the model takes its mass and permittivity from the study in r²SCAN.", "The remaining notes are on the crystal's structure and ground state.", "r²SCAN puts Cu's and Ag's filled d levels too high, so such a compound's gap is typically 0.6 to 1.1 eV too narrow, and can close."], "structure": {"cell": {"a": 6.321, "b": 6.658, "c": 10.172, "alpha": 109.11, "beta": 90.02, "gamma": 89.97}, "sites": [["Cu", "1a", 0, 0, 0], ["Cu", "1a", 0.4993, 0.8712, 0.3973], ["Zn", "1a", 0.0033, 0.2028, 0.4015], ["Zn", "1a", 0.4972, 0.265, 0.2067], ["Zn", "1a", 0.496, 0.4629, 0.5892], ["Zn", "1a", 0.4987, 0.6697, 0.0017], ["Zn", "1a", 0.9903, 0.4022, 0.7944], ["Zn", "1a", 0.9972, 0.7995, 0.598], ["In", "1a", 0.499, 0.0616, 0.7994], ["In", "1a", 0.9978, 0.5984, 0.1997], ["S", "1a", 0.3627, 0.9988, 0.0099], ["S", "1a", 0.3657, 0.4143, 0.7971], ["S", "1a", 0.3674, 0.7907, 0.5868], ["S", "1a", 0.3694, 0.1957, 0.3999], ["S", "1a", 0.3907, 0.6001, 0.2006], ["S", "1a", 0.8624, 0.88, 0.4077], ["S", "1a", 0.8675, 0.2478, 0.1984], ["S", "1a", 0.8677, 0.6714, 0.9895], ["S", "1a", 0.8672, 0.4698, 0.5974], ["S", "1a", 0.8913, 0.0678, 0.8014]], "relaxed_in": "r²SCAN", "starting_structure": "a calculated one from the Materials Project"}, "values": {"host_band_gap_eV": 2.18, "stable_charges": [1, 0], "transition_levels": [{"charges": "+1/0", "above_valence_band_eV": 2.14, "below_conduction_band_eV": 0.03, "kind": "shallow donor"}]}, "ground_state": {"method": "r²SCAN", "program": "our DFT code", "energy_above_hull_meV_per_atom": 11, "magnetic_order": "none"}, "notes_on_the_results": {"notes": ["Charges from +1 to −1 were calculated, in a supercell of 80 atoms whose images lie 12.0 Å apart. There, at one mean-value k-point, away from Γ, VASP relaxed 14 defect structures with PBEsol, and then, with r²SCAN, the best at each charge that the defect held. A relaxation stops, often at its first step in the second functional, once it is predicted to gain under 4 meV more in the first or 8 meV in the second, and that gain is counted. One that runs out of steps may have up to 50 meV left. The size correction (after Kumagai and Oba) uses a static permittivity of 8.9 to 9.6 by axis. Of three sites it is on the one that is lowest at a charge of +1, by 0.01 and 0.32 eV in PBEsol. Its other charges were started only there, and on another site its levels may differ. Of the ten sites that S has, only three were calculated.", "VASP then ran HSE06 on two of the defect's structures and on the perfect cell, with the atoms held. Those are the states that were stable in r²SCAN or might become so, and the hybrid hasn't tested any other charge. The valence-band top is the perfect cell's highest level, moved by r²SCAN's step from its k-point to the true top, and the gap of 2.2 eV is HSE06's by our DFT code.", "As the Fermi level rises through the gap, the defect's charge goes from +1 to 0. (+1/0) is shallow: no deeper state of its electron was found, and a hydrogen-like model with a calculated band mass of 0.2 free-electron masses binds it by roughly 0.032 eV. No negative state was found to be stable in the gap (though −1 misses by under 0.01 eV).", "Counting from the valence-band top, the study from r²SCAN's energies, in the same gap, has (+1/−1) at 2.07 eV.", "At a charge of +1, it has 3 Zn at 2.10 to 2.39 Å, where S had 1 Cu at 2.30 Å and 3 Zn at 2.31 Å (of which 1 Cu is now 3.45 Å away), and lies 0.6 Å off the site."], "on_the_method": {"known_error": "Twenty donors' levels were 0.13 eV from measured ones on average, but the eight deeper than 0.1 eV were 0.3 off and the worst 1.2."}}, "run_times": {"this_property": ["Our DFT code, r²SCAN single point (20 atoms, 24 k-points): 15 s on 4 vCPUs (AMD EPYC 9R45).", "Our DFT code, HSE06 single point (20 atoms, 36 k-points): 3.3 min on 32 vCPUs (AMD EPYC).", "Our DFT code, r²SCAN single point with band energies (20 atoms, 75 k-points, bands at 4 k-points): 21 s on 16 vCPUs (AMD EPYC).", "Our DFT code, r²SCAN DFPT Γ-point phonons, permittivity and Born charges with their ground state (20 atoms, 60 k-points, further k-points of its own for the field's response): 7.4 min on 16 vCPUs (AMD EPYC).", "pydefect, finite-size charge corrections, 21 runs: 1 to 3 s each on 4 vCPUs, summing to 40 s.", "Its runs, timed or not, include those on the perfect crystal, and the semilocal search for the defect's structures."]}}